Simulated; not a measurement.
{"film": "amorphous Ga–Zn oxide (Ga:Zn = 5:1)", "defect": "one H in an oxygen vacancy", "method": "Plane-wave PAW DFT in VASP 6.6.1, with the potentials In_d, Ga_d_GW, Zn, O and H, at 450 eV, in a periodic amorphous cell of about 72 metal atoms, made self-consistent at the one k-point (¼, ¼, ¼). Each run begins with a rough one in PBEsol, which in a charged cell gives a BRMIX warning, as it starts from neutral atoms. Every run is a single point at a structure that r²SCAN relaxed in our DFT code, in a cell that a learned potential had quenched. A defect's structure is a minimum from a search about one site. It needn't be the lowest there, nor its charge the stable one. The cell has one defect for about 100 O, and a uniform background cancels any charge. Its O are matched to the perfect film's by the least movement, which also names any vacant site, and a distance from the defect is from the nearest of that site and its H. r²SCAN and LAK are meta-GGAs, and HSE06 is a screened hybrid. A hyperfine coupling, as ESR or ENDOR sees it, is between the cell's one unpaired electron and a nucleus, with the atoms at rest, scalar relativity and no spin–orbit coupling. It has an isotropic (Fermi contact) part and a dipolar one, and its principal values include both. The core's polarisation is included for O, and left out for the metals. The nuclear g-factors are 5.586 for ¹H, −0.758 for ¹⁷O, 1.231 for ¹¹⁵In, 1.344 for ⁶⁹Ga and 0.350 for ⁶⁷Zn, from PySCF's table. An atom's spin is that within its own sphere, so the atoms' spins add up to less than one, and H's small sphere holds only about 37% of a neutral H atom's. The spread is the share of the atoms over which the spin lies, by the participation ratio of their spins' sizes. The pattern's standard deviation is that in field of all the ESR lines together, resolved splittings included, from the couplings of all the cell's In, Ga and H, taken as those isotopes, over all directions, at a g of 2 and in a much greater field. It isn't one line's width, and where one nucleus gives most of it, ESR may see separate lines. In, Ga and Zn count as bonded to O within 2.65, 2.35 and 2.5 Å, and to H within 2.45, 2.2 and 2.25, and H to O within 1.3.", "film's_making": "The film is modelled by 8 cubic, periodic and stoichiometric cells of 174 atoms, with no surface and no hydrogen of their own. A learned potential cooled each from a melt, at 10 K/ps from 1,900 to 700 K, at no pressure. r²SCAN relaxed the cells to zero pressure, though a cube keeps a shear stress of about 1 GPa, and aged them: it put a vacancy (neutral, and +2) or a proton at each O, or a hydride beside each metal atom, relaxed, undid that and relaxed again, and kept any form that was over 0.04 eV lower with no O–O or metal–metal bond. A wider search can still find lower ones. A sputtered or ALD film isn't made so, and its structure may differ.", "known_errors": "Such a form is almost never the stable one, and many sites have none. Of about 2,100, 99% lay over the mean of the two neighbouring charges in HSE06, and a neutral H atom by 1.7 to 3.2 eV. In eight small radicals in r²SCAN, each element's largest principal values were on average within 3% of those of PySCF with all electrons. In another, whose spin lies in a p orbital of O, r²SCAN's isotropic part there was 50% too large, and HSE06's 4%. At a Zn with spin in its d shell, the core's term that is left out can exceed the isotropic coupling. In six defects' cells in r²SCAN, four k-points moved the largest isotropic coupling by at most 3%, though in three the gap closed, so a larger cell, which wasn't tried, might not hold the electron so. LAK's and HSE06's values are at r²SCAN's structure, and would differ at their own. No second code has repeated a film.", "lab_check": "Against the largest principal values at ten nuclei, of interstitial Zn in ZnSe, H in CaF₂, muonium in MgO and the radicals ZnH, GaO and InO, HSE06's median miss was 5%, with eight within 30%, which passes our bars of 15% and three quarters. r²SCAN's was 5%, and LAK's 6%. But the only Ga and In among them, in GaO and InO, were 46 and 68% too small in HSE06, 30 and 44% in r²SCAN, and 10 and 12% in LAK. We found no measured coupling of a vacancy, or in a film.", "series": "Hyperfine couplings: single H atoms in oxygen vacancies in amorphous Ga–Zn oxide (Ga:Zn = 5:1)", "cell": {"name": "cell 7, site 167", "atoms_with_no_defect": "Ga60 Zn12 O102", "side_Å": 12.86, "film's_density_g/cm³": 5.2}, "charge": "0", "hydrogen_is": "H on metal", "metals_about_the_vacant_site_in_the_perfect_film": "Ga2Zn", "atoms_within_4_Å_of_the_defect_or_described_below,_by_their_numbers_in_this_cell,_xyz_in_Å": "the vacant site: 0.49 -2.48 -0.06; H 173: 0.00 0.00 0.00; Ga 44: -0.47 0.03 1.50; Ga 58: 1.34 -3.81 0.53; Ga 13: -1.27 -3.00 -0.09; O 168: 1.78 -0.48 -1.31; Zn 60: 2.06 -0.85 0.60; O 98: -1.98 -1.36 -0.32; O 118: 2.74 -2.67 0.87; O 145: -0.52 1.96 1.42; Zn 70: -1.55 -0.44 -1.90; O 84: 0.67 -1.27 2.16; O 87: 1.73 -4.64 -1.04; Ga 7: 1.23 1.10 -2.11; Ga 52: 1.32 2.36 0.88; O 95: 2.28 0.91 1.46; O 107: -1.35 -4.04 -1.64; O 122: 0.59 -4.51 2.05; O 123: -0.49 0.80 -2.78; Ga 25: 2.19 -1.90 -2.39; O 148: 1.24 2.56 -0.95; O 137: 0.83 -3.02 -3.00; O 101: -2.17 -0.35 2.12; O 86: -2.75 1.26 -0.67; Ga 34: -1.74 2.64 0.16; Ga 30: 0.28 -4.85 -2.26; O 76: -2.17 -3.80 1.27; Ga 31: -3.34 -0.20 0.57; Ga 6: -1.12 -4.19 2.73; O 143: 3.74 -2.54 -1.74; Ga 38: 1.66 -1.64 3.64; Zn 68: 3.60 -4.73 -1.65; Ga 15: -2.89 -3.32 -2.47", "about_this_form": ["A wider search in r²SCAN has since found a lower form at this site and charge."], "electrons": "one more than O²⁻, OH⁻, H⁻ and H₂ need", "energy_over_the_mean_of_the_two_neighbouring_charges'_forms_in_HSE06_in_dft,_which_is_positive_if_this_form_is_never_the_stable_one_eV": 2.28, "spin's_spread": {"r²SCAN": 0.044, "LAK": 0.045, "HSE06": 0.04}, "atom_with_the_most_spin_in_its_sphere": {"r²SCAN": "Ga 13", "LAK": "Ga 13", "HSE06": "Ga 13"}, "nuclei,_which_are_any_H_and_the_atoms_with_the_most_spin_or_contact_density": [{"nucleus": "¹H of atom 173", "neighbours_(and_how_many_O_each_metal_has)": "Ga at 1.57 Å (3 O); nearest O at 2.26 and 2.42 Å", "spin_in_s,_p_and_d": {"r²SCAN": "0.001 0.000 0.000", "LAK": "0.001 0.000 0.000", "HSE06": "0.001 0.000 0.000"}, "isotropic_coupling_MHz": {"r²SCAN": 4.3, "LAK": 3.1, "HSE06": 4.0}, "principal_values_MHz": {"r²SCAN": [2.4, 2.9, 7.5], "LAK": [1.2, 1.7, 6.4], "HSE06": [2.0, 2.5, 7.5]}}, {"nucleus": "⁶⁹Ga of atom 13", "neighbours": "O at 1.81, 1.82 and 1.87 Å; nearest metal Ga at 2.80 Å", "from_the_defect_Å": 1.83, "in_the_perfect_film": "O at 1.80, 1.82, 1.83 and 1.90 Å; nearest metal Ga at 2.86 Å", "moved_from_there_Å": 0.19, "spin_in_s,_p_and_d": {"r²SCAN": "0.060 0.103 0.014", "LAK": "0.061 0.102 0.013", "HSE06": "0.062 0.107 0.015"}, "isotropic_coupling_MHz": {"r²SCAN": 1127, "LAK": 1144, "HSE06": 1134}, "principal_values_MHz": {"r²SCAN": [1056, 1057, 1267], "LAK": [1069, 1070, 1292], "HSE06": [1061, 1062, 1279]}}, {"nucleus": "⁶⁹Ga of atom 58", "neighbours": "O at 1.82, 1.83 and 1.84 Å; nearest metal Ga at 2.80 Å", "from_the_defect_Å": 1.68, "in_the_perfect_film": "O at 1.83, 1.83, 1.84 and 1.87 Å; nearest metal Zn at 2.92 Å", "moved_from_there_Å": 0.2, "spin_in_s,_p_and_d": {"r²SCAN": "0.029 0.069 0.021", "LAK": "0.027 0.067 0.020", "HSE06": "0.030 0.073 0.022"}, "isotropic_coupling_MHz": {"r²SCAN": 520, "LAK": 493, "HSE06": 531}, "principal_values_MHz": {"r²SCAN": [466, 472, 623], "LAK": [436, 441, 602], "HSE06": [475, 480, 637]}}, {"nucleus": "¹⁷O of atom 87", "neighbours_(and_how_many_O_each_metal_has)": "Ga at 1.82 Å (3 O), Ga at 1.91 Å (5 O), Zn at 1.97 Å (5 O)", "from_the_defect_Å": 2.67, "in_the_perfect_film": "Ga at 1.83 Å (4 O), Zn at 1.91 Å (5 O), Ga at 1.92 Å (5 O)", "moved_from_there_Å": 0.17, "spin_in_s,_p_and_d": {"r²SCAN": "0.003 0.062 0.000", "LAK": "0.003 0.063 0.000", "HSE06": "0.003 0.058 0.000"}, "isotropic_coupling_MHz": {"r²SCAN": -27.8, "LAK": -30.2, "HSE06": -25.9}, "principal_values_MHz": {"r²SCAN": [-14.8, -15.5, -53.1], "LAK": [-18.0, -18.4, -54.2], "HSE06": [-13.4, -14.2, -50.0]}}, {"nucleus": "¹⁷O of atom 122", "neighbours_(and_how_many_O_each_metal_has)": "Ga at 1.84 Å (3 O), Ga at 1.87 Å (4 O), Ga at 1.94 Å (5 O)", "from_the_defect_Å": 2.93, "in_the_perfect_film": "Ga at 1.86 Å (4 O), Ga at 1.87 Å (4 O), Ga at 1.90 Å (5 O)", "moved_from_there_Å": 0.04, "spin_in_s,_p_and_d": {"r²SCAN": "0.005 0.057 0.000", "LAK": "0.005 0.058 0.000", "HSE06": "0.005 0.054 0.000"}, "isotropic_coupling_MHz": {"r²SCAN": -39.6, "LAK": -42.3, "HSE06": -38.7}, "principal_values_MHz": {"r²SCAN": [-27.8, -28.0, -62.8], "LAK": [-31.1, -31.3, -64.5], "HSE06": [-27.4, -27.8, -61.1]}}, {"nucleus": "⁶⁷Zn of atom 68", "neighbours": "O at 1.97, 1.98, 1.99, 2.20 and 2.33 Å; nearest metal Ga at 2.90 Å", "from_the_defect_Å": 4.15, "in_the_perfect_film": "O at 1.91, 1.97, 1.99, 2.27 and 2.39 Å; nearest metal Ga at 2.86 Å", "moved_from_there_Å": 0.03, "spin_in_s,_p_and_d": {"r²SCAN": "0.002 0.002 0.002", "LAK": "0.002 0.002 0.002", "HSE06": "0.002 0.002 0.001"}, "isotropic_coupling_MHz": {"r²SCAN": 9.3, "LAK": 8.8, "HSE06": 8.2}, "principal_values_MHz": {"r²SCAN": [8.5, 8.7, 10.7], "LAK": [8.0, 8.2, 10.2], "HSE06": [7.5, 7.7, 9.3]}}, {"nucleus": "⁶⁹Ga of atom 15", "neighbours": "O at 1.82, 1.83, 1.86 and 1.89 Å; nearest metal Ga at 2.90 Å", "from_the_defect_Å": 4.24, "in_the_perfect_film": "O at 1.82, 1.84, 1.87 and 1.87 Å; nearest metal Ga at 2.86 Å", "moved_from_there_Å": 0.04, "spin_in_s,_p_and_d": {"r²SCAN": "0.001 0.002 0.001", "LAK": "0.001 0.002 0.001", "HSE06": "0.001 0.002 0.001"}, "isotropic_coupling_MHz": {"r²SCAN": 23.7, "LAK": 20.8, "HSE06": 20.7}, "principal_values_MHz": {"r²SCAN": [21.6, 22.3, 27.2], "LAK": [18.7, 19.2, 24.5], "HSE06": [18.7, 19.3, 24.0]}}], "ESR_pattern's_standard_deviation_mT": {"whole": {"r²SCAN": 49.9, "LAK": 50.1, "HSE06": 50.3}, "without_the_nucleus_that_adds_most": {"r²SCAN": 21.1, "LAK": 20.0, "HSE06": 21.5}}, "run_times": ["r²SCAN single point with spin, and hyperfine couplings, in VASP (174 atoms): 1,674 s on 16 vCPUs (AMD EPYC).", "LAK single point with spin, and hyperfine couplings, in VASP (174 atoms): 1,841 s on 16 vCPUs (Intel Xeon).", "HSE06 single point with spin, and hyperfine couplings, in VASP (174 atoms): 4,911 s on 32 vCPUs (AMD EPYC)."]}